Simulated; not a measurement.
{"formula": "Y3MgCo", "space_group": "P-1", "property": "plasma frequency and Fermi velocity", "method": {"name": "r²SCAN", "program": "The DFT code and BoltzTraP2 26.3.1", "known_error": "In our tests on 28 metals, its plasma frequencies missed the measured ones by 13% in the median and were mostly too high, most of all in the magnets Fe and FeSn, at 1.7 and 2.6 times the measured."}, "notes": ["BoltzTraP2 interpolated the bands from 4786 irreducible k-points. The sums over the Fermi surface are at 300 K, without spin–orbit coupling. The plasma frequency is Drude's, unscreened. All electrons are taken to have one mean free path λ, which isn't calculated. Correlations that make electrons heavier are left out.", "These are the figures of the magnetic order that is given, and can change much with that order.", "The remaining notes are on the crystal's structure and ground state.", "r²SCAN puts the magnetic metals Cr, Fe and Co too low in energy beside many of their compounds, so one that has been made can seem unstable, most of all where that element is among its competing phases.", "r²SCAN can give a metal moments that are too large, or that the real one lacks, and can choose the wrong order."], "values": {"plasma_frequency_eV": 1.6, "rms_fermi_velocity_1e5_m_per_s": 1.73, "resistivity_times_mean_free_path_1e-16_ohm_m2": 36.4, "lowest_plasma_frequency_eV": 1.34, "highest_plasma_frequency_eV": 1.86, "resistivity_times_mean_free_path_along_best_axis_1e-16_ohm_m2": 28.9, "resistivity_times_mean_free_path_along_worst_axis_1e-16_ohm_m2": 46.5}, "structure": {"cell": {"a": 5.574, "b": 6.37, "c": 8.663, "alpha": 71.44, "beta": 78.39, "gamma": 66.02}, "sites": [["Y", "2i", 0.0204, 0.1833, 0.1032], ["Y", "2i", 0.3668, 0.4673, 0.2272], ["Y", "2i", 0.3702, 0.163, 0.6901], ["Mg", "2i", 0.106, 0.7429, 0.5267], ["Co", "2i", 0.4615, 0.8429, 0.9859]], "relaxed_in": "r²SCAN", "starting_structure": "a calculated one from the Alexandria database"}, "ground_state": {"method": "r²SCAN", "program": "dft", "energy_above_hull_meV_per_atom": 64, "magnetic_order": "antiferromagnetic"}, "notes_on_the_results": {"notes": ["The plasma frequency is 1.86 eV at 15° from b, 1.56 along [10−1] and 1.34 at 27° from [1−11], with a root mean square of 1.60. On their own k-mesh, these sums have 0.87 states per eV and atom at the Fermi level.", "The resistivity times λ is 28.9 × 10⁻¹⁶ Ω m² at 18° from b, 38.1 at 9° from [10−1] and 46.5 at 29° from [1−10], with a harmonic mean of 36.4."]}, "run_times": {"this_property": ["r²SCAN single point with band energies, 23 runs (20 atoms, 192 k-points, spin-polarised): from 2.1 min (bands at 435 k-points) to 4.2 min (bands at 320 k-points) on 16 vCPUs (AMD EPYC), summing to 72 min.", "BoltzTraP2, band interpolation and Boltzmann transport, 4 runs (20 atoms): from 4 s (26 bands, 85 irreducible k-points) to 15 s (26 bands, 1,733 irreducible k-points) on 4 vCPUs (AMD EPYC), summing to 28 s.", "BoltzTraP2, band interpolation and Boltzmann transport (20 atoms, 26 bands, 4,786 irreducible k-points): 52 s on 32 vCPUs (AMD EPYC).", "Together these used 20 vCPU-hours."]}}